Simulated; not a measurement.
{"formula": "ScMn7Fe5", "space_group": "Cm", "property": "magnetic ground state among collinear orders", "method": {"name": "r²SCAN", "program": "dft", "known_error": "On metals of V to Ni other than oxides and halides in our tests, it told rightly whether a magnet has a net moment or is an antiferromagnet in 82 of 96, made strong magnets' net moments 14% too large on average, and gave moments to 13 of 22 that have no magnetic order. Its competing phases and elements may have used any of our builds. Put on one zero, their energies agreed within 0.13 meV per atom in nine of ten, but about one magnetic run in fifty ended in another state."}, "notes": ["The moments are spins alone, and a site's is that within a sphere whose radius is about 0.4 of its atom's shortest bond.", "A label such as Mn6 counts that element's sites, in the structure's order.", "The polarisation is averaged over about 0.1 eV.", "Moments that are too large can reverse the polarisation's sign, as they do in iron.", "r²SCAN puts the magnetic metals Cr, Fe and Co too low in energy beside many of their compounds, so one that has been made can seem unstable, most of all where that element is among its competing phases.", "In our tests r²SCAN made most magnetic metals' net moments too large, a few by over half. A weak moment can be several times too large, and even a large one may not be real.", "r²SCAN's large moments on Mn made several metals' volumes over 5% too large in our tests."], "caution": "Some of these results are doubtful; see the notes after them.", "values": {"magnetic_order": "ferrimagnetic", "kind_of_order_is_decided_in_this_method": true, "net_moment_μB_per_formula_unit": 14.06, "magnetisation_T": 0.91, "site_moments_μB": {"Sc": -0.33, "Mn6": 3.4, "Mn3": -3.54, "Mn7": -3.33, "Mn5": 3.29, "Mn4": 3.39, "Mn2": -3.64, "Mn1": 3.43, "Fe1": 2.8, "Fe2": 2.31, "Fe3": 2.39}, "spin_polarisation_at_fermi_level_percent": 5, "list_of_orders": [{"order": "the ground state's order (spins opposed in none of the Fe–Fe pairs at 2.41 Å, all of the Mn–Mn pairs at 2.42 Å, all of the Fe–Mn pairs at 2.47 Å, none at 2.56 Å, half at 2.61 Å, 5/12 at 2.64 Å and 1/3 at 2.68 Å)", "energy_meV_per_magnetic_atom": -36}, {"order": "spins opposed in none of the Fe–Fe pairs at 2.41 Å, all of the Mn–Mn pairs at 2.42 Å, all of the Fe–Mn pairs at 2.47 Å, none at 2.56 Å, all at 2.61 Å, half at 2.64 Å and 2/3 at 2.68 Å", "energy_meV_per_magnetic_atom": -22}, {"order": "spins opposed in none of the Fe–Fe pairs at 2.41 Å, all of the Mn–Mn pairs at 2.42 Å, none of the Fe–Mn pairs at 2.47 Å, all at 2.56 Å, none at 2.61 Å, half at 2.64 Å and none at 2.68 Å", "energy_meV_per_magnetic_atom": -18.2}, {"order": "spins opposed in none of the Fe–Fe pairs at 2.41 Å, all of the Mn–Mn pairs at 2.42 Å, all of the Fe–Mn pairs at 2.47 Å, none at 2.56 Å, none at 2.61 Å, 1/3 at 2.64 Å and none at 2.68 Å", "energy_meV_per_magnetic_atom": 0}, {"order": "spins opposed in all of the Fe–Fe pairs at 2.41 Å, all of the Mn–Mn pairs at 2.42 Å, half of the Fe–Mn pairs at 2.47 Å, half at 2.56 Å, half at 2.61 Å, half at 2.64 Å and 1/3 at 2.68 Å", "energy_meV_per_magnetic_atom": 52}, {"order": "Fe opposed to Mn (spins opposed in none of the Fe–Fe pairs at 2.41 Å, none of the Mn–Mn pairs at 2.42 Å, all of the Fe–Mn pairs at 2.47 Å, all at 2.56 Å, all at 2.61 Å, all at 2.64 Å and all at 2.68 Å)", "energy_meV_per_magnetic_atom": 129}]}, "structure": {"cell": {"a": 12.186, "b": 4.81, "c": 8.505, "beta": 133.85}, "sites": [["Sc", "2a", 0, 0, 0], ["Mn", "2a", 0.0279, 0, 0.6812], ["Mn", "2a", 0.0299, 0, 0.391], ["Mn", "2a", 0.3862, 0, 0.405], ["Mn", "2a", 0.5245, 0, 0.2378], ["Mn", "2a", 0.5265, 0, 0.8452], ["Mn", "2a", 0.6628, 0, 0.6815], ["Mn", "2a", 0.745, 0, 0.2612], ["Fe", "2a", 0.2994, 0, 0.8189], ["Fe", "4b", 0.2744, 0.2471, 0.0401], ["Fe", "4b", 0.2783, 0.2538, 0.5472]], "relaxed_in": "r²SCAN", "starting_structure": "a calculated one from the Alexandria database"}, "ground_state": {"method": "r²SCAN", "program": "dft", "energy_above_hull_meV_per_atom": 69}, "notes_on_the_results": {"notes": ["By their coarse meshes of k-points, the list's energies can be several meV off.", "The crystal's relaxation began in space group Imm2 with 13 atoms in the primitive cell, and didn't keep that symmetry.", "Spins are parallel out to 2.42 Å, and opposed in all of the Mn3–Mn6 pairs at 2.43 Å and in none of the Fe2–Fe2 pairs at 2.43 Å.", "This is the lowest state found from 68 collinear starts. The list's distances and energies, per Mn or Fe atom, are from rougher runs with fewer k-points, on the structure relaxed from parallel spins. With the two compared states relaxed and with the full k-points, this state lies 49 meV per Mn or Fe atom below the state that parallel spins led to. Some spins of a parallel start turned over by themselves, so there is no relaxed parallel state to compare with. The list leaves out further states, from −0.5 up.", "By our own fit to the orders' energies, the couplings compete. So a non-collinear order, which this search leaves out, may be lower."]}}